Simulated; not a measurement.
{"formula": "ZrAu4Al3", "space_group": "R-3m", "property": "plasma frequency and Fermi velocity", "method": {"name": "r²SCAN", "program": "The DFT code and BoltzTraP2 26.3.1", "known_error": "In our tests on 28 metals, its plasma frequencies missed the measured ones by 13% in the median and were mostly too high, most of all in the magnets Fe and FeSn, at 1.7 and 2.6 times the measured."}, "notes": ["BoltzTraP2 interpolated the bands from 438 irreducible k-points. The sums over the Fermi surface are at 300 K, without spin–orbit coupling. The plasma frequency is Drude's, unscreened. All electrons are taken to have one mean free path λ, which isn't calculated. Correlations that make electrons heavier are left out."], "values": {"plasma_frequency_eV": 4.66, "rms_fermi_velocity_1e5_m_per_s": 6.75, "resistivity_times_mean_free_path_1e-16_ohm_m2": 17.9, "lowest_plasma_frequency_eV": 3.84, "highest_plasma_frequency_eV": 5.02, "resistivity_times_mean_free_path_along_best_axis_1e-16_ohm_m2": 16.1, "resistivity_times_mean_free_path_along_worst_axis_1e-16_ohm_m2": 22.8}, "structure": {"cell": {"a": 4.4, "c": 24.586}, "sites": [["Zr", "3a", 0, 0, 0], ["Au", "6c", 0, 0, 0.13], ["Au", "6c", 0, 0, 0.3912], ["Al", "3b", 0, 0, 0.5], ["Al", "6c", 0, 0, 0.2527]], "relaxed_in": "r²SCAN", "starting_structure": "a calculated one from the Alexandria database"}, "ground_state": {"method": "r²SCAN", "program": "dft", "energy_above_hull_meV_per_atom": 71, "magnetic_order": "none"}, "notes_on_the_results": {"notes": ["The plasma frequency is 5.02 eV in the ab plane and 3.84 along c, with a root mean square of 4.66. On their own k-mesh, these sums have 0.31 states per eV and atom at the Fermi level.", "The resistivity times λ is 16.1 × 10⁻¹⁶ Ω m² in the ab plane and 22.8 along c, with a harmonic mean of 17.9."]}, "run_times": {"this_property": ["r²SCAN single point with band energies (8 atoms, 392 k-points, bands at 66 k-points): 23 s on 4 vCPUs (Intel Xeon).", "r²SCAN single point with band energies, 4 runs (8 atoms, 392 k-points): from 10 s (bands at 438 k-points) to 42 s (bands at 320 k-points) on 16 vCPUs (Intel Xeon), summing to 75 s.", "BoltzTraP2, band interpolation and Boltzmann transport, 3 runs (8 atoms, 6 bands): from 11 s (66 irreducible k-points) to 15 s (169 irreducible k-points) on 4 vCPUs (Intel Xeon), summing to 39 s.", "Together these used 24 vCPU-minutes."]}}